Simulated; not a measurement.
{"formula": "Hf2Fe2Zn", "space_group": "Immm", "property": "magnetic moments under pressure", "method": {"name": "r²SCAN, from cells of slightly less and more volume with the shape and atoms relaxed, at 0 K", "program": "dft", "known_error": "In our tests of r²SCAN on three strongly magnetic metals, the net moment's fall with pressure was within 12% of the measured one in two of them, but three times too small in YFe₂, and in 29 crystals whose d ln m/d ln V was 1 or more, another meta-GGA found no magnetic order in half, and typically differed by a factor of two in the rest."}, "notes": ["The values leave out spin–orbit coupling.", "The remaining notes are on the crystal's structure and ground state.", "r²SCAN puts the magnetic metals Cr, Fe and Co too low in energy beside many of their compounds, so one that has been made can seem unstable, most of all where that element is among its competing phases.", "r²SCAN can give a metal moments that are too large, or that the real one lacks, and can choose the wrong order."], "structure": {"cell": {"a": 3.99, "b": 5.261, "c": 7.628}, "sites": [["Hf", "4i", 0, 0, 0.2958], ["Fe", "4g", 0, 0.2884, 0], ["Zn", "2b", 0, 0.5, 0.5]], "relaxed_in": "r²SCAN", "starting_structure": "a calculated one from the Alexandria database"}, "values": {"log_moment_slope_with_log_volume": 1.72, "hydrostatic_bulk_modulus_GPa": 130}, "ground_state": {"method": "r²SCAN", "program": "dft", "energy_above_hull_meV_per_atom": 184, "magnetic_order": "antiferromagnetic"}, "notes_on_the_results": {"notes": ["With 2% less and more volume (steps of 0.02 in ln V), and the shape and atoms relaxed, in the same magnetic order, the pressure changes by +2.71 and −2.49 GPa, which is a bulk modulus of 130 GPa. Each 1% of volume changes a by 0.26%, b by 0.38% and c by 0.36%.", "The integral of the spin density's size, which is 1.01 μB per atom, changes by −3.48% when squeezed and by +3.41% when stretched, so d ln m/d ln V is 1.72."]}, "run_times": {"this_property": ["r²SCAN relaxation in a fixed cell, 8 runs (10 atoms, 560 k-points, spin-polarised): from 32 s (3 steps) to 57 s (4 steps) on 16 vCPUs (Intel Xeon), summing to 5.9 min."]}}